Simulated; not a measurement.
{"formula": "Ca6Mg7", "space_group": "R-3m", "property": "Bader charges", "method": {"name": "r²SCAN, with Bader's analysis of the density", "program": "our DFT code", "known_error": "In our tests on over 100 crystals, our DFT code's and VASP's mean charges of an element differed by 0.01 e in the median, and by about 0.3 e at most, in perchlorates, where our DFT code's match a calculation with all the electrons."}, "notes": ["Sites are numbered by element in the order of the structure's list, and are given only where an element's atoms differ by 0.05 e or more.", "A Bader charge is not an oxidation state: in a salt it's usually smaller, and in an alloy it also counts how the atoms share the space.", "Our own script averages the atoms' charges, and gives any maximum of the density on a bond between two like atoms of a non-metal or metalloid to those atoms.", "Electrons between the atoms, as in an electride, count as an atom's unless the density has a maximum there."], "values": {"mean_charges_e": {"Ca": 0.99, "Mg": -0.85}, "charges_of_unlike_sites_e": {"Ca1": 1.09, "Ca2": 1.23, "Ca3": 0.65, "Mg1": -0.76, "Mg2": -0.87}, "mean_basin_volumes_Å3": {"Ca": 22.8, "Mg": 38.0}}, "structure": {"cell": {"a": 6.329, "c": 34.854}, "sites": [["Ca", "6c", 0, 0, 0.1668], ["Ca", "6c", 0, 0, 0.3476], ["Ca", "6c", 0, 0, 0.4494], ["Mg", "3a", 0, 0, 0], ["Mg", "18h", 0.1661, 0.8339, 0.7405]], "relaxed_in": "r²SCAN", "starting_structure": "a calculated one from the Alexandria database"}, "ground_state": {"method": "r²SCAN", "program": "our DFT code", "energy_above_hull_meV_per_atom": 28, "magnetic_order": "none"}, "run_times": {"this_property": ["Our DFT code, r²SCAN single point with Bader charges (13 atoms, 256 k-points): 47 s on 4 vCPUs (AMD EPYC)."]}}